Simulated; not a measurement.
{"formula": "Ca3Ge2P4", "space_group": "P2_1/c", "property": "self-trapping of a carrier as a small polaron", "of": {"carrier": "electron"}, "method": {"name": "r²SCAN supercell at one k-point, searched from several distortions in PBEsol, with the carrier's self-interaction avoided by taking its energy from an orbital of the distorted, neutral cell and its forces from a run with a twentieth of it, and corrected for the cell's size", "program": "VASP 6.6.1, with our DFT code for the permittivities, and pydefect 0.10.1 for the correction", "known_error": "In 34 cases in oxides and halides, of which only three were free holes, it agreed with measurement on whether a carrier traps itself."}, "notes": ["Only a few of the crystal's bonds and sites were distorted, so a trap elsewhere isn't ruled out."], "values": {"trapping_energy_eV": 0.0}, "structure": {"cell": {"a": 7.127, "b": 17.474, "c": 7.056, "beta": 111.73}, "sites": [["Ca", "4e", 0.2157, 0.1831, 0.0117], ["Ca", "4e", 0.2571, 0.0607, 0.5115], ["Ca", "4e", 0.2622, 0.5596, 0.5043], ["Ge", "4e", 0.2092, 0.6259, 0.0303], ["Ge", "4e", 0.3187, 0.742, 0.9158], ["P", "4e", 0.0049, 0.5592, 0.7502], ["P", "4e", 0.0367, 0.6852, 0.224], ["P", "4e", 0.4905, 0.1974, 0.7731], ["P", "4e", 0.4998, 0.5661, 0.2448]], "relaxed_in": "r²SCAN", "starting_structure": "a measured one from the Crystallography Open Database"}, "ground_state": {"method": "r²SCAN", "program": "our DFT code", "energy_above_hull_meV_per_atom": 0, "magnetic_order": "none"}, "notes_on_the_results": {"notes": ["The supercell has 108 atoms, and its images lie 11.7 Å apart. In that cell, at one mean-value k-point, away from Γ, VASP relaxed four starting distortions with PBEsol, in which none bound the electron, and then the likeliest of them with r²SCAN. In r²SCAN, at that k-point, the undistorted cell's lowest empty orbital is 48% on Ca, 29% on Ge and 23% on P, counting only what lies within spheres about the atoms, which would miss much of it if it is s-like.", "No self-trapped electron was found. Held on and around one Ge (one with 1 Ge and 3 P neighbours), it costs 0.26 eV more than a free electron at the conduction-band bottom, and is on the verge of spreading out. So the trapping energy is given as 0. A large polaron, wider than the cell, isn't ruled out.", "A starting distortion around a single atom was calculated for Ca, and for no other element. A lower state may have been missed, since the starting structures covered none of the two sites of Ge.", "The remaining notes are on the crystal's structure and ground state.", "At its size, the gap in r²SCAN is typically 20 to 40% too narrow, by our tests, and can be under half the real one."]}, "run_times": {"this_property": ["Our DFT code, r²SCAN single point (36 atoms, 12 k-points): 24 s on 4 vCPUs (AMD EPYC).", "Our DFT code, r²SCAN DFPT Γ-point phonons, permittivity and Born charges with their ground state (36 atoms, 30 k-points, further k-points of its own for the field's response): 10 min on 16 vCPUs (AMD EPYC).", "pydefect, finite-size charge corrections: 9 s on 4 vCPUs (AMD EPYC)."]}}